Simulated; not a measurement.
{"material": "amorphous Si₈₉B₁₁ oxynitride with 62% N", "family": "silicate glasses and oxynitrides", "design": {"base": "Si", "second": "B", "second_percent": 11, "third": null, "third_percent": 0, "fourth": null, "fourth_percent": 0, "nitrogen": 62}, "nominal_atomic_percent": {"B": 4.43, "N": 37.05, "O": 22.71, "Si": 35.82}, "method": "One cell of this glass, which learned potentials quenched from the melt and DFT then relaxed. One cell's values scatter about the glass's. Springs kept the hot anions from pairing. So fast a quench leaves more disorder than a real glass has, and the composition may really crystallise or unmix. VASP then calculated the cells in r²SCAN+rVV10 at one k-point, without spin. A learned potential proposes how the ions follow a strain or a field, and directions in which it slides are pinned. That can leave one cell's modulus a fifth too high. The moduli are Voigt's averages, an upper bound. Neighbours are counted within 1.32 times the cation's usual distance to its three nearest anions, and their means are over the cations. The mean bond length averages each kind of bond's median. The formation energy is from the elements' crystals and molecules, with no correction. The electrons' responses are plain r²SCAN's. The spectrum is of independent electrons on a finer mesh, with the empty bands raised by HSE06's shift. Tauc's line is fitted where α is 30,000 to 200,000 per cm, and no gap is given where it ends well below the cells' lowest transitions. The index is at 633 nm, from ε∞ in a finite field, with that spectrum's dispersion.", "check_against_measurements": {"summary": "Against measurements on dense films and bulk glasses of oxides and oxynitrides, this method's mean error, and its root-mean-square error in a change, were: density 1% low and 5% (45 cases); Young's modulus 18% low and 21% (29 cases); index 1% high and 3% (34 cases); dielectric constant κ 3% low and 37% (76 cases); Tauc gap 13% low and 23% (31 cases, and 1 with no value). Over amorphous materials of all sorts, they were 1% high and 2% for 50 bond lengths, and 1% high and 13% for 53 coordination numbers. No formation energy or thermal conductivity was compared.", "properties": {"density": {"bar": "met", "least_change_taken_as_resolved": "12%"}, "Young's modulus": {"bar": "missed, with an error in a change of 21% (23% among films), against a bar of 11% and 64% for predicting no change", "least_change_taken_as_resolved": "26%"}, "refractive index": {"bar": "missed, with an error in a change of 4.1% among films, against a bar of 3.5% and 19% for predicting no change", "least_change_taken_as_resolved": "7%"}, "dielectric constant κ": {"bar": "missed, with an error in a change of 37% (45% among films), against a bar of 15% and 90% for predicting no change", "least_change_taken_as_resolved": "57%"}, "Tauc gap": {"bar": "missed, with an error in a change of 23%, against a bar of 9% and 39% for predicting no change", "least_change_taken_as_resolved": "26%"}, "mean bond length": {"bar": "missed, with an error in a change of 2.7% among films, against a bar of 2% and 22% for predicting no change", "least_change_taken_as_resolved": "4%"}, "mean coordination number": {"bar": "missed, with an error in a change of 13% (15% among films), against a bar of 10% and 69% for predicting no change", "least_change_taken_as_resolved": "17%"}}}, "atoms_in_the_cell": {"B": 5, "N": 37, "O": 22, "Si": 35}, "density_g_per_cm3": 2.669, "youngs_modulus_gpa": 163.967, "mean_coordination": 3.9, "mean_bond_length_angstrom": 1.674, "formation_energy_ev_per_atom": -1.651, "static_dielectric_constant": 6.328, "refractive_index": 1.801, "tauc_gap_ev": 4.952, "bulk_modulus_gpa": 107.736, "shear_modulus_gpa": 65.779, "electronic_dielectric_constant": 3.171, "hse06_gap_between_levels_at_gamma_ev": 4.631, "failures": [], "structure_from_the_learned_potential": {"cubic_cell_side_angstrom": 10.602, "positions_angstrom": {"B": [[6.103, 4.693, 1.662], [8.551, 7.618, 2.205], [10.531, 5.856, 7.015], [7.708, 4.81, 0.659], [4.908, 9.092, 0.749]], "N": [[1.408, 8.301, 1.086], [5.801, 6.972, 3.718], [7.917, 10.176, 9.213], [7.194, 3.759, 1.485], [4.861, 4.572, 2.363], [9.638, 7.004, 1.495], [7.469, 7.098, 9.286], [5.621, 3.697, 6.703], [3.503, 1.936, 3.43], [7.427, 10.279, 3.892], [0.752, 7.041, 3.63], [10.274, 3.405, 8.668], [6.154, 9.253, 7.756], [8.598, 7.063, 3.515], [3.721, 9.432, 0.049], [1.715, 10.174, 9.493], [4.637, 6.097, 9.501], [9.657, 4.503, 3.437], [5.573, 6.608, 6.84], [7.469, 0.558, 1.291], [7.887, 0.309, 6.231], [5.228, 9.384, 2.229], [3.467, 4.961, 7.56], [7.422, 8.122, 5.614], [7.546, 2.489, 4.032], [2.878, 2.962, 1.33], [9.267, 5.636, 7.719], [5.879, 8.438, 10.524], [2.034, 2.366, 8.192], [6.641, 5.807, 0.907], [7.353, 5.235, 5.06], [3.334, 10.452, 7.605], [3.475, 7.208, 3.02], [8.796, 4.812, 10.372], [3.375, 8.026, 7.776], [4.381, 5.007, 4.983], [2.207, 4.523, 9.744]], "O": [[1.859, 8.572, 5.63], [0.272, 3.586, 0.9], [9.099, 3.474, 6.051], [7.76, 8.599, 1.782], [0.971, 4.963, 7.135], [6.169, 1.388, 8.104], [10.555, 6.891, 6.155], [5.662, 1.993, 2.129], [5.445, 1.126, 5.197], [10.179, 7.332, 9.61], [9.909, 9.147, 5.0], [9.103, 2.212, 2.092], [5.001, 3.388, 9.328], [9.78, 9.667, 0.418], [3.029, 0.002, 5.1], [7.64, 3.482, 8.332], [1.884, 0.363, 1.678], [1.8, 5.577, 1.688], [0.871, 2.372, 3.145], [3.287, 2.551, 5.914], [4.65, 8.755, 5.334], [9.192, 1.732, 10.27]], "Si": [[2.19, 1.777, 2.404], [1.909, 4.23, 0.764], [1.899, 7.126, 2.327], [3.94, 3.957, 6.258], [4.748, 8.299, 3.484], [5.899, 5.169, 5.923], [3.233, 9.291, 8.922], [7.037, 1.071, 4.864], [0.479, 7.971, 5.086], [8.322, 9.531, 5.188], [1.294, 3.834, 8.347], [7.104, 0.114, 7.756], [4.508, 5.817, 3.508], [6.101, 2.99, 8.15], [10.243, 3.184, 2.521], [6.048, 6.745, 10.26], [2.105, 9.816, 0.552], [10.391, 8.122, 0.442], [8.949, 6.266, 9.27], [3.86, 1.359, 4.956], [4.172, 6.543, 7.855], [5.96, 8.214, 6.446], [9.026, 3.95, 7.61], [3.162, 9.362, 6.23], [9.66, 3.283, 10.206], [6.956, 8.746, 9.229], [9.962, 6.193, 3.053], [8.627, 0.228, 0.051], [7.374, 2.178, 2.161], [6.938, 9.905, 2.302], [8.37, 3.891, 4.627], [4.359, 2.909, 2.324], [3.864, 4.575, 9.2], [7.313, 6.842, 4.486], [2.166, 0.811, 8.377]]}}, "structure_relaxed_by_dft": {"cubic_cell_side_angstrom": 10.587, "positions_angstrom": {"B": [[6.09, 4.685, 1.65], [8.536, 7.596, 2.188], [10.489, 5.856, 6.993], [7.7, 4.815, 0.655], [4.89, 9.095, 0.751]], "N": [[1.409, 8.27, 1.068], [5.792, 6.957, 3.732], [7.918, 10.169, 9.194], [7.185, 3.752, 1.471], [4.845, 4.556, 2.348], [9.631, 6.986, 1.48], [7.451, 7.1, 9.273], [5.602, 3.68, 6.7], [3.509, 1.898, 3.418], [7.421, 10.266, 3.881], [0.752, 7.046, 3.617], [10.271, 3.395, 8.657], [6.15, 9.251, 7.739], [8.584, 7.043, 3.499], [3.698, 9.415, 0.055], [1.709, 10.198, 9.494], [4.62, 6.111, 9.491], [9.642, 4.497, 3.433], [5.563, 6.602, 6.829], [7.47, 0.558, 1.281], [7.881, 0.317, 6.22], [5.217, 9.374, 2.23], [3.461, 4.95, 7.557], [7.424, 8.119, 5.608], [7.542, 2.484, 4.019], [2.867, 2.946, 1.334], [9.229, 5.615, 7.69], [5.868, 8.449, 10.511], [2.068, 2.401, 8.175], [6.627, 5.806, 0.912], [7.347, 5.22, 5.058], [3.318, 10.452, 7.601], [3.478, 7.2, 3.002], [8.785, 4.819, 10.346], [3.39, 8.042, 7.742], [4.372, 4.987, 4.976], [2.195, 4.534, 9.746]], "O": [[1.864, 8.535, 5.636], [0.271, 3.578, 0.904], [9.088, 3.443, 6.044], [7.753, 8.587, 1.768], [0.963, 4.98, 7.126], [6.141, 1.378, 8.106], [10.501, 6.883, 6.122], [5.666, 1.98, 2.14], [5.437, 1.119, 5.201], [10.161, 7.328, 9.565], [9.909, 9.153, 4.993], [9.097, 2.198, 2.081], [5.003, 3.401, 9.334], [9.783, 9.65, 0.406], [3.019, 10.567, 5.097], [7.634, 3.453, 8.329], [1.866, 0.335, 1.708], [1.782, 5.553, 1.714], [0.87, 2.366, 3.149], [3.262, 2.537, 5.894], [4.659, 8.742, 5.321], [9.212, 1.725, 10.254]], "Si": [[2.183, 1.76, 2.409], [1.901, 4.22, 0.772], [1.901, 7.115, 2.321], [3.921, 3.94, 6.251], [4.744, 8.29, 3.486], [5.892, 5.155, 5.921], [3.216, 9.29, 8.912], [7.028, 1.074, 4.855], [0.483, 7.96, 5.073], [8.319, 9.524, 5.177], [1.301, 3.857, 8.338], [7.096, 0.123, 7.743], [4.505, 5.802, 3.501], [6.087, 2.981, 8.147], [10.228, 3.176, 2.521], [6.036, 6.752, 10.254], [2.084, 9.795, 0.558], [10.38, 8.098, 0.423], [8.925, 6.258, 9.236], [3.849, 1.339, 4.951], [4.16, 6.54, 7.836], [5.961, 8.202, 6.438], [9.019, 3.923, 7.601], [3.165, 9.332, 6.238], [9.639, 3.288, 10.189], [6.943, 8.749, 9.217], [9.954, 6.188, 3.039], [8.63, 0.229, 0.044], [7.373, 2.175, 2.148], [6.93, 9.888, 2.291], [8.363, 3.88, 4.621], [4.354, 2.886, 2.316], [3.854, 4.582, 9.201], [7.314, 6.831, 4.487], [2.172, 0.844, 8.378]]}}, "run_times": ["melt and quench on the learned potential PET-MAD-S 1.6, 6 runs (97 to 102 atoms): 4,701 to 6,117 s each on 4 vCPUs (AMD EPYC).", "r²SCAN+rVV10 relaxation in VASP, 6 runs (97 to 102 atoms): 152 to 360 s each on 16 vCPUs (AMD EPYC, Intel Xeon).", "r²SCAN response to a field in VASP, 4 runs (97 to 99 atoms): 485 to 729 s each on 16 vCPUs (AMD EPYC, Intel Xeon).", "r²SCAN+rVV10 force constants in VASP, 4 runs (97 to 99 atoms): 386 to 609 s each on 16 vCPUs (AMD EPYC, Intel Xeon).", "r²SCAN+rVV10 elastic constants in VASP, 6 runs (97 to 102 atoms): 455 to 606 s each on 16 vCPUs (AMD EPYC, Intel Xeon).", "HSE06 levels in VASP, 4 runs (97 to 99 atoms): 71 to 121 s each on 16 vCPUs (AMD EPYC, Intel Xeon).", "r²SCAN optical spectrum in VASP, 4 runs (97 to 99 atoms): 333 to 438 s each on 16 vCPUs (AMD EPYC, Intel Xeon)."]}